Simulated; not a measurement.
{"formula": "Ta2Ge", "space_group": "I4/mcm", "property": "optical response and colour of a metal", "method": {"name": "r²SCAN", "program": "dft", "known_error": "In our tests on 21 metals, its reflectance near 633 nm missed the measured one by 4 percentage points in the median, but by 19 to 28 in copper, TiN and AuAl₂, and in an earlier test by 38 in VN."}, "notes": ["The spectrum is that of independent particles, without local fields or spin–orbit coupling. The free electrons' damping isn't calculated, but taken as 0.1 eV. The transitions between bands are smeared by 0.1 eV, and their lifetimes, which would smooth peaks and dips, are left out.", "A reflectance is a flat surface's at normal incidence, and the colour is that of its mirror reflection in daylight. They and ε are means over polarisations. The film is free-standing and has that mean ε, and the sunlight is AM1.5G. The sphere is far smaller than the wavelength, and a value for a range is a mean over photon energy.", "The lowest plasmon is taken as the first energy at which ε₁ rises through zero with an ε₂ under 2, or under 5 if that zero is sharp. The strongest peak of energy loss can lie far higher. Over 8 eV ε₁ often grazes zero, so the plasmon can be many eV wide, and another zero could have counted. Its energy hasn't been tested against measurement."], "structure": {"cell": {"a": 6.194, "c": 5.234}, "sites": [["Ta", "8h", 0.1604, 0.6604, 0], ["Ge", "4a", 0, 0, 0.25]], "relaxed_in": "r²SCAN", "starting_structure": "a calculated one from the Alexandria database"}, "values": {"unscreened_plasma_energy_of_free_electrons_eV": 3.75, "least_unscreened_plasma_energy_over_polarisations_eV": 3.36, "polarisation_of_plasmon_and_onset": "along c", "lowest_plasmon_eV": 21.16, "interband_onset_eV": null, "reflectance_percent": {"450 nm": 51, "550 nm": 52, "633 nm": 51, "650 nm": 50}, "permittivity_at_633_nm": {"ε1": 7.9, "ε2": 22}, "interband_ε2": {"0.5 eV": 54, "0.75 eV": 42, "1 eV": 29, "1.25 eV": 23, "1.5 eV": 21, "2 eV": 22, "3 eV": 17, "5 eV": 10}, "colour_CIELAB": {"L*": 77, "a*": -1, "b*": 1, "C*": 1}, "sunlight_absorbed_by_an_opaque_piece_percent": 45, "daylight_through_a_10_nm_film_percent": 20, "width_of_hyperbolic_range_eV": 0.0, "absorption_of_a_small_sphere_in_water_um2_per_um3": {"400 to 700 nm": 11, "700 to 1350 nm": 5.7}, "mean_interband_ε2_from_800_to_2500_nm": 32}, "ground_state": {"method": "r²SCAN", "program": "dft", "energy_above_hull_meV_per_atom": 59, "magnetic_order": "none"}, "notes_on_the_results": {"notes": ["The free electrons' plasma energy is 3.75 eV (3.4 across c and 4.4 along c). The plasmon is given for light polarised along c, where the crystal conducts best. That polarisation's ε₁ first rises through zero at 1.40 eV, but with an ε₂ of 13 that is too damped to count as a plasmon. The lowest zero that is sharp, or has little loss, is the plasmon at 21.16 eV.", "Up to 8 eV, the mean ε₂ of the transitions between bands has a local peak of 14 at 7.1 eV. For light polarised along c, the ε₂ of the transitions between bands is already over 1 at 0.3 eV, the lowest energy that is looked at, so no onset is given. A clear window, in which it stays under 1 just above the plasmon, is looked for only where the plasmon lies under 5 eV.", "At 633 nm, by axis, ε is 6.1 + 26i across c and 12 + 14i along c. Depending on the polarisation, it reflects 55% across c and 43% along c, a contrast of 12 points.", "The absorption of a small sphere of it in water has no strong, clear peak between 0.5 and 5 eV, but rises to 43 μm² per μm³ by 5 eV. The sphere's plasmon needs ε₁ near −3.5 and a small ε₂.", "From 2.86 eV to 3.57 eV, ε₁ is negative for one polarisation and positive for another, and that is the widest of several such stretches. But to count as hyperbolic it has to be larger in size than ε₂ in both, and no such range is 0.05 eV wide. Within that stretch it comes nearest at 3.12 eV, where ε is −0.58 + 16i across c and 3.3 + 15i along c.", "The remaining notes are on the crystal's structure and ground state.", "Another structure of this formula, one from OQMD in space group Pnma, lies 53 meV per atom below the crystal."]}, "run_times": {"this_property": ["r²SCAN single point with independent-particle optics (6 atoms, 9×9×9 k-mesh, 51 empty bands): 4.1 min on 4 vCPUs (AMD EPYC)."]}}